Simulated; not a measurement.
{"formula": "YAgTe2", "space_group": "P-42_1m", "property": "lattice thermal conductivity", "of": {"temperature_K": 600}, "method": {"name": "the phonons' Boltzmann equation with three-phonon, four-phonon and isotope scattering, and wave-like tunnelling between branches, on forces from r²SCAN+rVV10", "program": "The DFT code, phono3py 4.13 and FourPhonon 1.3, with our own scripts for the force constants", "known_error": "In our tests near 300 K, some in PBEsol, crystals that were too anharmonic for this method or had imaginary modes came out at 0.3 to 4 times the measured value."}, "notes": ["The crystal is taken as perfectly ordered, and any mixing of its elements on one kind of site, as in a solid solution, would usually lower the conductivity, and greatly if their masses differ widely.", "Wavevectors q are in the reciprocal axes of the conventional cell.", "The values leave out spin–orbit coupling.", "The remaining notes are on the crystal's structure and ground state.", "r²SCAN+rVV10 puts Cu's and Ag's filled d levels too high, so such a compound's gap is typically 0.6 to 1.1 eV too narrow, and can close."], "caution": "Some of these results are doubtful; see the notes after them.", "structure": {"cell": {"a": 7.114, "c": 4.633}, "sites": [["Ag", "2a", 0, 0, 0], ["Y", "2c", 0, 0.5, 0.2001], ["Te", "4e", 0.2026, 0.7026, 0.7129]], "relaxed_in": "r²SCAN+rVV10", "starting_structure": "a calculated one from the Materials Project"}, "values": {"conductivity_W_per_m_K": null}, "ground_state": {"method": "r²SCAN+rVV10", "program": "dft", "energy_above_hull_meV_per_atom": 2, "magnetic_order": "none"}, "notes_on_the_results": {"notes": ["The conductivity isn't settled, since in displacements as large as thermal motion's at 600 K the cubic forces are 32.2% of the harmonic ones, and we trust force constants of the lattice at rest only up to 30%. The fitted force constants give no imaginary phonon.", "Its phonons' widths are on average 11.1% of their frequencies, where we trust this perturbation theory only up to 8%. The solution itself came to 0.64 W/(m K), as a mean over directions. That and the figures below may be far off, and count as no values. In our tests, crystals that were too anharmonic mostly came out at 0.4 to 0.9 times their measured conductivities, but CuI at 4 times. The force constants were fitted to the forces in 140 randomly displaced supercells, with Born charges found by perturbation theory with r²SCAN.", "By direction, the solution came to 0.65 W/(m K) in the plane of a and b, and 0.62 along c.", "The heat capacity is 1.41 MJ/(m³ K). In displacements as large as classical thermal motion's, the cubic forces are 32% of the harmonic ones. The strongest bonds set that figure, which says little of a loosely held atom. Over all the modes, most of which carry little heat, the phonons' widths are on average 11.1% of their frequencies. Four-phonon collisions make 22% of the scattering of those that carry the heat.", "Half of the heat is carried by phonons below 24 cm⁻¹, and nine tenths below 128, in a spectrum that reaches 196. Half is carried by free paths of over 10 nm, in modes that hold 0.59% of the heat capacity. Half is carried by phonons that are faster than 1.6 km/s, and half by those that live longer than 6.8 ps. These medians follow whichever modes still carry the heat, so more scattering can raise them.", "By frequency, in steps of 20 cm⁻¹ from zero, the shares of the heat are 38, 30, 9, 7, 4, 2, 3, 2 and 5%, with 1% above 180. By branch, counted from the lowest at each wavevector, the first 6 carry 27, 19, 23, 2, 3 and 3%, and the other 18 together 24%.", "These are the 8 modes with the largest shares of the heat on this mesh of 1,215 wavevectors, each with its number of equivalent wavevectors, its frequency, speed and lifetime, and their joint share: branch 3 at q = (0, 0, 1/15), ×2, 15 cm⁻¹, 3.1 km/s, 70 ps, 7.7%; branch 3 at q = (1/9, 0, 1/15), ×8, 24 cm⁻¹, 3.0 km/s, 11 ps, 4.2%; branch 3 at q = (1/9, 0, 0), ×4, 17 cm⁻¹, 3.0 km/s, 17 ps, 4.0%; branch 1 at q = (1/9, 0, 0), ×4, 11 cm⁻¹, 2.0 km/s, 39 ps, 3.9%; branch 1 at q = (1/9, 0, 1/15), ×8, 10 cm⁻¹, 1.4 km/s, 40 ps, 3.5%; branch 2 at q = (0, 0, 1/15), ×2, 10 cm⁻¹, 2.0 km/s, 49 ps, 2.2%; branch 1 at q = (0, 0, 1/15), ×2, 10 cm⁻¹, 2.0 km/s, 49 ps, 2.2%; branch 2 at q = (1/9, 0, 1/15), ×8, 15 cm⁻¹, 2.0 km/s, 12 ps, 2.0%. The modes nearest Γ also stand for the longer waves that the mesh misses, so their shares, and those of the lowest frequencies, depend on the mesh. The four-phonon rates are sampled at random, so the lifetime and share of a mode that is scattered mostly that way can be far off.", "It would be 20% higher without four-phonon scattering, the same with one isotope of each element, and the same by relaxation times, which treat every collision as resisting the flow. Tunnelling between modes gives 33% of it, or 0.21 W/(m K), which is left out of the shares of the heat above. Our own correction for the longest sound waves, which phono3py's mesh samples poorly, gives 10% of the conductivity. In grains of 100 nm, whose walls scatter every phonon, it is 0.55 W/(m K), or 86% as much. Of the heat in those grains, tunnelling aside, half is carried below 30 cm⁻¹ and nine tenths below 142, and the lowest three branches carry 60%. With the bulk crystal's tunnelling, the conductivity within such a grain is 0.59 W/(m K) along a, 0.59 along b and 0.47 along c. Tunnelling isn't calculated again for the mean values without four-phonon scattering, with one isotope of each element and in grains, but is held at 0.21 W/(m K).", "By the fitted force constants, the lowest optical mode at Γ is 39 cm⁻¹, with 67% of its kinetic energy on Ag and 33% on Te; and the lowest mode of the waves that double the cell, at A, is 30 cm⁻¹, with 55% of its kinetic energy on Te, 27% on Ag and 18% on Y. Under 40 cm⁻¹ the fit can be off by tens of cm⁻¹, and can hide a weak instability.", "At 600 K its phonons are strongly damped. Heat then also shifts their frequencies, which is left out, and can change the value by a third or more.", "A separate calculation of its harmonic spectrum, by frozen waves, found no imaginary mode at its own wavevectors.", "The remaining notes are on the crystal's structure and ground state.", "Only estimates put some other structures of this formula higher, so one may still be lower. They rest on stored DFT results in the DFT code's r²SCAN, shifted by a fit to the scale of the DFT code's r²SCAN+rVV10. Only the shift depends on structures that a learned potential relaxed."]}, "run_times": {"this_property": ["Drawing of randomly displaced supercells: 1 s on 4 vCPUs (AMD EPYC).", "r²SCAN+rVV10 single point, 126 runs: from 8 s (40 atoms, 4 k-points) to 23 s (40 atoms, 12 k-points) on 16 vCPUs, summing to 28 min.", "r²SCAN+rVV10 single point, 18 runs (24 atoms): from 19 s to 24 s (both of those: 2×2×2 k-mesh) on 4 vCPUs (AMD EPYC), summing to 6.2 min.", "r²SCAN DFPT permittivity and Born charges with their ground state (8 atoms, 90 k-points, further k-points of its own for the field's response): 39 s on 16 vCPUs (AMD EPYC).", "phono3py and FourPhonon, phonon Boltzmann transport with three-phonon scattering and randomly sampled four-phonon processes, after a fit of force constants to given forces (8 atoms, 1,215 three-phonon q-points): 3.0 min on 16 vCPUs (AMD EPYC).", "Together these used 8.9 vCPU-hours."]}}